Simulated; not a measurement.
{"formula": "CaF2", "space_group": "Fm-3m", "property": "relaxed structure and ground state", "method": {"name": "OFR2", "program": "VASP 6.6.1", "in_general": "The crystal is relaxed with density functional theory in VASP, a plane-wave PAW code, using OFR2, a meta-GGA functional that takes the density's Laplacian in place of the orbitals' kinetic energy, with spin. DFT starts from a learned potential's guess (PET-MAD or PET-OMat) where that lies near the starting structure, and from the starting structure too where the guess goes far. A few collinear magnetic orders are tried wherever a moment survives, and the relaxation keeps the starting symmetry unless such an order lowers it. All this is at 0 K, for perfectly ordered crystals, without zero-point energy, spin–orbit coupling, a Hubbard U or long-range dispersion forces. VASP gives the energies, forces and stresses, and our own optimiser moves the atoms and the cell, with the stress corrected for the finite cutoff. In our tests 14 of 17 magnets with up to four atoms gave a result, for 4 to 38 core-hours each, and most larger ones hadn't after three hours on 16 CPUs. Its stress missed its energy's slope by enough to move the volumes of elemental H, Mn and Fe by 4 to 5%, and its forces on Zr were noisy by up to 0.08 eV/Å. Two elements that it doesn't take here converged in it to energies that seem too low by over 0.1 eV per atom, and a compound could do the same.", "caveats": ["In our tests this functional took one or more elements, which it isn't run on, to energies that seem too low by over 0.1 eV per atom. A compound could do the same."]}, "values": {"volume_Å3_per_atom": 13.16, "density_g_per_cm3": 3.28, "formation_energy_eV_per_atom": -3.929, "band_gap_eV": 7.29, "least_direct_gap_eV": 7.55, "magnetic_order": "none"}, "structure": {"cell": {"a": 5.405}, "sites": [["Ca", "4a", 0, 0, 0], ["F", "8c", 0.25, 0.25, 0.25]], "relaxed_in": "OFR2", "starting_structure": "a measured one from the Crystallography Open Database", "before_relaxation": {"space_group": "Fm-3m", "cell": {"a": 5.463}, "sites": [["Ca", "4a", 0, 0, 0], ["F", "8c", 0.25, 0.25, 0.25]]}}, "measured": ["Measured at 298 K: a = 5.463 Å (Schreyer et al., Journal of Applied Crystallography, 2014; COD 2300449). The relaxed volume is 3.1% smaller."], "notes_on_the_results": {"notes": ["Relaxed CaF₂: space group Fm-3m, 3 atoms in the primitive cell, 13.16 Å³ per atom, 3.28 g/cm³", "Neighbours: Ca has 8 F at 2.34 Å [CaF₈ cube]. F has 4 Ca at 2.34 Å. The shortest Ca–Ca distance is 3.82 Å.", "Formation energy: −3.929 eV per atom, from fcc Ca (space group Fm-3m) and F₂ molecules.", "Magnetism: no moments survive from a start with parallel spins.", "Band gap (OFR2): 7.29 eV, indirect, from X to Γ. The least direct gap is 7.55 eV, at Γ."]}, "run_times": {"this_calculation": ["VASP, OFR2 single point, 2 runs (3 atoms): 25 s (5×5×5 k-mesh, spin-polarised, light settings) and 32 s (8×8×8 k-mesh) on 4 vCPUs (AMD EPYC).", "The learned potential PET-OMat, finite-difference Hessian to precondition DFT's relaxation (3 atoms): 9 s on 4 vCPUs (AMD EPYC).", "VASP, OFR2 relaxation (3 atoms, 5×5×5 k-mesh, 3 steps): 45 s on 4 vCPUs (AMD EPYC).", "VASP, OFR2 single point with band energies (3 atoms, 6×6×6 k-mesh, bands at 80 k-points): 59 s on 4 vCPUs (AMD EPYC).", "Together these used 11 vCPU-minutes."]}}